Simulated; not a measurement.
{"formula": "Sr2ZrO2S2", "space_group": "I4/mmm", "property": "relaxed structure and formation energy", "method": {"name": "r²SCAN", "program": "dft", "known_error": "On compounds other than oxides and halides in our tests, it missed measured formation enthalpies by 0.06 eV per atom and volumes by 1.6% on average. Its competing phases and elements may have used any of our builds. Put on one zero, their energies agreed within 0.13 meV per atom in nine of ten, but about one magnetic run in fifty ended in another state."}, "notes": ["A learned potential took the relaxation's first steps, and DFT finished it. No distortion of lower symmetry was looked for, except any that an order of spins or orbitals brings, so the crystal may be unstable against one.", "The hull is built from a list of measured and predicted phases of these elements, in the same method. Most of those were relaxed by a learned potential and then loosely by DFT, which in a few left the potential's cell as it was.", "In our tests the cohesive energies of 22 transition metals missed by 0.4 eV per atom on average, and a compound carries its elements' errors in proportion.", "Our list of phases has no other structure of this formula, so none was compared.", "The gap in r²SCAN is typically 20 to 30% too narrow, by our tests."], "values": {"formation_energy_eV_per_atom": -2.933, "energy_above_hull_meV_per_atom": 79, "cohesive_energy_eV_per_atom": 5.91, "band_gap_eV": 2.83, "gap_is_direct": true, "least_direct_gap_eV": 2.83, "density_g_per_cm3": 4.44, "volume_Å3_per_atom": 19.37, "magnetic_order": "none", "dimensions_of_bonding": 3, "is_polar": false, "nearest_neighbours_Å": {"Zr–O": 2.1, "Zr–S": 2.58, "Sr–O": 2.94}, "neighbours": {"Sr": "4 O at 2.94 Å and 5 S (4 at 3.01 and 1 at 3.05 Å)", "Zr": "4 O at 2.10 Å and 2 S at 2.58 Å [ZrO₄S₂ octahedron]", "O": "2 Zr at 2.10 Å (180° apart) and 4 Sr at 2.94 Å", "S": "1 Zr at 2.58 Å and 5 Sr (4 at 3.01 and 1 at 3.05 Å)"}, "shortest_distances_of_other_pairs_Å": {"Sr–Zr": 3.61}, "lowest_mixture_of_other_formulas": [{"formula": "SrS", "space_group": "Fm-3m", "share_of_atoms": 0.571, "formation_energy_eV_per_atom": -2.464, "structure_is_from": "the Materials Project"}, {"formula": "ZrO2", "space_group": "P2_1/c", "share_of_atoms": 0.429, "formation_energy_eV_per_atom": -3.742, "structure_is_from": "the Materials Project"}], "energy_above_that_mixture_meV_per_atom": 79}, "structure": {"cell": {"a": 4.198, "c": 15.385}, "sites": [["Sr", "4e", 0, 0, 0.3662], ["Zr", "2a", 0, 0, 0], ["O", "4c", 0, 0.5, 0], ["S", "4e", 0, 0, 0.1679]], "relaxed_in": "r²SCAN", "before_relaxation": {"source": "a calculated one from the Alexandria database", "space_group": "I4/mmm", "cell": {"a": 4.235, "c": 15.487}, "sites": [["Sr", "4e", 0, 0, 0.3654], ["Zr", "2a", 0, 0, 0], ["O", "4c", 0, 0.5, 0], ["S", "4e", 0, 0, 0.168]]}}, "notes_on_the_results": {"notes": ["Through its 4 O and 5 S, Sr shares faces with 5 Sr and 4 Zr, edges with 4 Sr, and corners with 8 Sr and 1 Zr. Through its 4 O and 2 S, Zr shares faces with 8 Sr, and corners with 2 Sr and 4 Zr (Zr–O–Zr 180°).", "The formation energy is relative to fcc Sr (ferromagnetic in r²SCAN, unlike the real metal; the moments lower that metal by about 8 meV per Sr atom), ω-Zr (lower in r²SCAN than its usual form), O₂ molecules and orthorhombic S₈.", "No moments survive from a start with parallel spins.", "The band gap is direct, at Γ."]}, "run_times": {"relaxation_and_ground_state": ["The learned potential PET-MAD, first guess at the structure, which DFT may not use (7 atoms): 12 s on 4 vCPUs (AMD EPYC).", "r²SCAN single point, 2 runs (7 atoms): 4 s (64 k-points, spin-polarised) and 11 s (400 k-points) on 4 vCPUs.", "r²SCAN relaxation (7 atoms, 64 k-points, 4 steps): 9 s on 4 vCPUs (Intel Xeon).", "r²SCAN single point with band energies, 2 runs (7 atoms, 64 k-points): 6 s (bands at 3 k-points) and 12 s (bands at 54 k-points) on 4 vCPUs (Intel Xeon).", "Together these used 3.6 vCPU-minutes."]}}